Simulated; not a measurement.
{"formula": "MnPd5In4", "space_group": "P4/mmm", "property": "relaxed structure and formation energy", "method": {"name": "r²SCAN", "program": "dft", "known_error": "On magnetic metals in our tests, it missed measured formation enthalpies by 0.08 eV per atom and volumes by 2% on average. Its competing phases and elements may have used any of our builds. Put on one zero, their energies agreed within 0.13 meV per atom in nine of ten, but about one magnetic run in fifty ended in another state."}, "notes": ["A learned potential took the relaxation's first steps, and DFT finished it. No distortion of lower symmetry was looked for, except any that an order of spins or orbitals brings, so the crystal may be unstable against one.", "The hull is built from a list of measured and predicted phases of these elements, in the same method. Most of those were relaxed by a learned potential and then loosely by DFT, which in a few left the potential's cell as it was.", "In our tests the cohesive energies of 22 transition metals missed by 0.4 eV per atom on average, and a compound carries its elements' errors in proportion.", "The states at the Fermi level are averaged over about 0.1 eV.", "A label such as Pd1 counts that element's sites, in the structure's order.", "The formation energy is relative to antiferromagnetic δ-Mn (lower in r²SCAN than its usual form), fcc Pd (ferromagnetic in r²SCAN, unlike the real metal; the moments lower that metal by about 10 meV per Pd atom) and tetragonal In.", "Our list of phases has no other structure of this formula, so none was compared.", "r²SCAN can give a metal moments that are too large, or that the real one lacks, and can choose the wrong order."], "values": {"formation_energy_eV_per_atom": -0.551, "energy_above_hull_meV_per_atom": 18, "cohesive_energy_eV_per_atom": 3.88, "band_gap_eV": 0.0, "states_at_fermi_level_per_eV_per_atom": 0.35, "unenhanced_sommerfeld_coefficient_mJ_per_K2_per_mol_of_atoms": 0.83, "density_g_per_cm3": 10.25, "volume_Å3_per_atom": 16.95, "magnetic_order": "ferromagnetic", "kind_of_order_is_decided_in_this_method": true, "net_moment_μB_per_formula_unit": 4.46, "dimensions_of_bonding": 3, "is_polar": false, "nearest_neighbours_Å": {"Mn–Pd": 2.73, "Pd–In": 2.8}, "neighbours": {"Mn": "8 Pd at 2.73 Å and 2 In at 3.08 Å", "Pd1": "8 In at 2.83 Å and 6 Pd (4 at 3.25 and 2 at 3.30 Å)", "Pd2": "4 Mn at 2.73 Å, 4 In at 2.80 Å and 6 Pd (1 at 2.96 and 5 at 3.25 Å)", "Pd3": "8 In at 2.83 Å and 6 Pd (5 at 3.25 and 1 at 3.30 Å)", "In1": "8 Pd (4 at 2.80 and 4 at 2.83 Å), 1 Mn at 3.08 Å and 5 In (4 at 3.25 and 1 at 3.30 Å)", "In2": "8 Pd at 2.83 Å and 6 In (4 at 3.25 and 2 at 3.30 Å)"}, "shortest_distances_of_other_pairs_Å": {"Mn–Mn": 3.25}, "lowest_mixture_of_other_formulas": [{"formula": "Pd2MnIn", "space_group": "Fm-3m", "share_of_atoms": 0.4, "formation_energy_eV_per_atom": -0.563, "structure_is_from": "the Materials Project"}, {"formula": "Pd13In9", "space_group": "P-3m1", "share_of_atoms": 0.314, "formation_energy_eV_per_atom": -0.588, "structure_is_by_analogy": true}, {"formula": "Pd2In3", "space_group": "P-3m1", "share_of_atoms": 0.286, "formation_energy_eV_per_atom": -0.556, "structure_is_from": "the Materials Project"}], "energy_above_that_mixture_meV_per_atom": 18}, "structure": {"cell": {"a": 3.249, "c": 16.066}, "sites": [["Mn", "1a", 0, 0, 0], ["Pd", "1d", 0.5, 0.5, 0.5], ["Pd", "2h", 0.5, 0.5, 0.0922], ["Pd", "2h", 0.5, 0.5, 0.2946], ["In", "2g", 0, 0, 0.1919], ["In", "2g", 0, 0, 0.3972]], "relaxed_in": "r²SCAN", "before_relaxation": {"source": "a calculated one from the Alexandria database", "space_group": "P4/mmm", "cell": {"a": 3.286, "c": 16.078}, "sites": [["Mn", "1a", 0, 0, 0], ["Pd", "1d", 0.5, 0.5, 0.5], ["Pd", "2h", 0.5, 0.5, 0.0908], ["Pd", "2h", 0.5, 0.5, 0.2939], ["In", "2g", 0, 0, 0.191], ["In", "2g", 0, 0, 0.3973]]}}, "run_times": {"relaxation_and_ground_state": ["The learned potential PET-OMat, first guess at the structure, which DFT may not use (10 atoms): 8 s on 4 vCPUs (AMD EPYC).", "r²SCAN single point, 4 runs (10 atoms, spin-polarised): from 14 s (50 k-points) to 40 s (484 k-points) on 4 vCPUs, summing to 92 s.", "r²SCAN single point, 10 runs (spin-polarised): from 12 s (20 atoms, 128 k-points, light settings) to 2.8 min (40 atoms, 162 k-points) on 16 vCPUs (AMD EPYC), summing to 6.7 min.", "r²SCAN relaxation, 5 runs (spin-polarised): from 14 s (10 atoms, 256 k-points, 5 steps) to 3.2 min (40 atoms, 162 k-points, 5 steps) on 16 vCPUs (AMD EPYC), summing to 6.5 min.", "r²SCAN relaxation, 2 runs (40 atoms, spin-polarised): 29 min (84 k-points, 5 steps) and 50 min (144 k-points, 4 steps) on 32 vCPUs.", "r²SCAN single point, 2 runs (40 atoms, 144 k-points, spin-polarised): 16 to 32 min each on 32 vCPUs (Intel Xeon).", "r²SCAN single point with band energies (10 atoms, 648 k-points, bands at 141 k-points, spin-polarised): 20 s on 16 vCPUs (AMD EPYC).", "Together these used 72 vCPU-hours."]}}